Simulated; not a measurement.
{"formula": "Te", "space_group": "P3_121", "property": "Seebeck coefficient against doping and temperature", "of": {"carriers": "electrons"}, "method": {"name": "Boltzmann equation at a constant relaxation time, on HSE06's bands with spin–orbit coupling, as our own script fitted them to its levels and r²SCAN's", "program": "The DFT code and BoltzTraP2 26.3.1", "known_error": "In our tests on five undoped semimetals at 300 K, it had the wrong sign in two, and missed the measured coefficients by 8 to 79 μV/K, while it gave another, Fe₂VAl, a false gap of about 1 eV. In our tests on 16 doped crystals with gaps under 1 eV in r²SCAN, it missed 66 measured coefficients by 20 μV/K in the median, and nine in ten by under 70."}, "notes": ["BoltzTraP2 interpolated the bands from 462 k-points that symmetry leaves distinct, and misses further points near the edges by about 3 meV.", "Each mass is that of one parabolic band with as many electrons and the same conductivity or Seebeck coefficient. Those are of the electrons alone, and count the undoped crystal's own among them.", "The values without an axis are for grains of all orientations side by side.", "While one sign of carrier conducts, the coefficient depends on how the relaxation time changes with energy, and not on its length. The second set of values has scattering in proportion to the density of states, which in doped crystals missed measurements by more, nearly always falling short, and sometimes had the wrong sign.", "Doping only moves the Fermi level in the static crystal's bands, which is crude at 10²¹ per cm³. Phonon drag and polarons are left out, and whether the crystal can be so doped or so heated isn't calculated.", "The remaining notes are on the crystal's structure and ground state.", "The ground state's two gaps alone don't show whether spin–orbit coupling has inverted the bands.", "With spin–orbit coupling a gap in r²SCAN+rVV10 is usually too narrow, unless the bands are inverted, so it needn't be nearer the real one than the gap without."], "caution": "Some of these results are doubtful; see the notes after them.", "values": {"net_doping_per_cm3": [1e+18, 1e+19, 1e+20, 1e+21], "seebeck_coefficient_microvolt_per_K": {"300 K": [-266, -109, -77, -75], "600 K": [-358, -239, -174, -125], "900 K": [-34, -320, -262, -163]}, "seebeck_coefficient_with_scattering_by_density_of_states_microvolt_per_K": {"300 K": [-206, -53, 44, -3], "600 K": [-278, -120, 13, 11], "900 K": [-121, -176, -44, 14]}, "seebeck_coefficient_by_axis_microvolt_per_K": {"a": {"300 K": [-260, -104, -82, -75], "600 K": [-353, -235, -177, -125], "900 K": [-76, -328, -264, -162]}, "c": {"300 K": [-276, -116, -72, -76], "600 K": [-365, -244, -170, -126], "900 K": [12, -310, -260, -164]}}, "conductivity_over_relaxation_time_1e18_per_ohm_m_s": {"300 K": [0.24, 2.1, 12, 77], "600 K": [0.2, 1.7, 11, 71], "900 K": [0.67, 1.3, 9.2, 66]}, "conductivity_over_relaxation_time_by_axis_1e18_per_ohm_m_s": {"a": {"300 K": [0.21, 1.8, 9.8, 64], "600 K": [0.17, 1.4, 8.8, 59], "900 K": [0.52, 1.0, 7.5, 55]}, "c": {"300 K": [0.3, 2.9, 17, 100], "600 K": [0.27, 2.3, 15, 96], "900 K": [0.97, 1.8, 13, 90]}}, "undoped_seebeck_coefficient_microvolt_per_K": {"300 K": -165, "600 K": -42, "900 K": 43}, "undoped_seebeck_coefficient_with_scattering_by_density_of_states_microvolt_per_K": {"300 K": -324, "600 K": -178, "900 K": -87}, "undoped_seebeck_coefficient_by_axis_microvolt_per_K": {"a": {"300 K": -110, "600 K": -48, "900 K": -3}, "c": {"300 K": -258, "600 K": -34, "900 K": 92}}, "undoped_conductivity_over_relaxation_time_1e18_per_ohm_m_s": {"300 K": 0.00077, "600 K": 0.084, "900 K": 0.67}, "undoped_conductivity_over_relaxation_time_by_axis_1e18_per_ohm_m_s": {"a": {"300 K": 0.00073, "600 K": 0.07, "900 K": 0.52}, "c": {"300 K": 0.00086, "600 K": 0.11, "900 K": 0.98}}, "undoped_carriers_of_each_sign_per_cm3": {"300 K": 1900000000000000.0, "600 K": 2.6e+17, "900 K": 2.7e+18}, "fermi_level_above_the_conduction_band_bottom_eV": {"300 K": [-0.01, 0.09, 0.26, 0.42], "600 K": [-0.09, 0.03, 0.2, 0.39], "900 K": [-0.16, -0.06, 0.13, 0.36]}, "conductivity_mass_in_electron_masses": {"300 K": [0.12, 0.13, 0.23, 0.37], "600 K": [0.15, 0.17, 0.26, 0.39], "900 K": [0.24, 0.25, 0.31, 0.42]}, "seebeck_mass_in_electron_masses": {"300 K": [0.17, 0.19, 0.58, 2.6], "600 K": [0.26, 0.31, 0.82, 2.4], "900 K": [0.68, 0.73, 1.2, 2.3]}, "highest_power_factor_over_relaxation_time_1e10_W_per_m_K2_s": {"300 K": 44, "600 K": 110, "900 K": 180}, "doping_at_that_power_factor_per_cm3": {"300 K": 1e+21, "600 K": 1e+21, "900 K": 1e+21}, "seebeck_coefficient_at_that_power_factor_microvolt_per_K": {"300 K": -75, "600 K": -125, "900 K": -163}, "with_a_coefficient_of_at_least_100_microvolt_per_K": {"highest_power_factor_over_relaxation_time_1e10_W_per_m_K2_s": {"300 K": 2.6}, "doping_at_that_power_factor_per_cm3": {"300 K": 9e+18}, "seebeck_coefficient_at_that_power_factor_microvolt_per_K": {"300 K": -115}}, "gap_of_these_bands_eV": 0.37}, "structure": {"cell": {"a": 4.466, "c": 5.949}, "sites": [["Te", "3a", 0.2649, 0, "1/3"]], "relaxed_in": "r²SCAN+rVV10", "starting_structure": "a measured one from the Crystallography Open Database"}, "ground_state": {"method": "r²SCAN+rVV10", "program": "dft", "energy_above_hull_meV_per_atom": 0, "magnetic_order": "none"}, "notes_on_the_results": {"notes": ["The bands are r²SCAN's, corrected by a fit to HSE06's own levels at 72 k-points. Near the edges the fit misses a point that is left out of it by about 8 meV, on average.", "The bands have a gap of 0.37 eV, against a gap of 0.14 eV in r²SCAN with spin–orbit coupling.", "Within 0.3 eV of their bottom, the conduction bands have minima at H (2 valleys), at a point near k = (0, 0, 0.37) (2 valleys, with one spin, 0.23 eV higher) and at a point near k = (0, 0, 0.33) (2 valleys, with one spin, 0.29 eV higher). Here k is in the reciprocal axes of the conventional cell. Near the conduction band's bottom the fit misses one of HSE06's own levels by 33 meV, so a valley there may be only the fit's, and the electrons' masses and coefficients may be well off. Valleys with a barrier of under 15 meV between them count as one. Where the coupling parts the spins, a valley that is named for a point may lie beside it.", "The undoped crystal's own electrons and holes change the coefficient by 10 μV/K or more up to 10¹⁸ per cm³ at 600 K and up to 10¹⁹ at 900 K, and the second set's often at heavier doping and lower temperature too. Those values hang on the gap, and on giving electrons and holes the same relaxation time.", "The undoped values hang on the gap, and the coefficient above all on the assumption that electrons and holes have the same relaxation time. At 900 K the two sets disagree even in its sign, so the bands alone don't settle it. At 300 K they hold only for a perfect crystal, since a real one's defects can outnumber so few carriers.", "The highest power factor is sought among the dopings of 10¹⁷ to 10²¹ per cm³ that give the coefficient the carriers' own sign, and leave the Fermi level within 0.5 eV of the gap. At 300, 600 and 900 K it is still rising at one of those limits. At 300 K its coefficient is under 100 μV/K in size, so the carriers' own conduction of heat would leave a poor thermoelectric.", "The remaining notes are on the crystal's structure and ground state.", "Learned potentials relaxed some other structures of this formula and put them higher, and DFT didn't calculate them, so one may still be lower.", "In r²SCAN+rVV10, a gap as narrow as this crystal's is often half the real one, or less."]}, "run_times": {"this_property": ["r²SCAN single point, 2 runs (3 atoms): 3 s (100 k-points) and 6 s (525 k-points) on 4 vCPUs.", "r²SCAN single point with band energies, 4 runs (3 atoms, 288 k-points): from 4 s (bands at 10 k-points) to 26 s (bands at 132 k-points) on 4 vCPUs, summing to 48 s.", "r²SCAN+SOC single point with band energies, 4 runs (3 atoms, 240 k-points): from 36 s (bands at 17 k-points) to 63 s (bands at 60 k-points) on 4 vCPUs (Intel Xeon), summing to 3.0 min.", "r²SCAN+SOC single point with band energies, 2 runs (3 atoms, 240 k-points): 15 s (bands at 198 k-points) and 27 s (bands at 200 k-points) on 16 vCPUs (AMD EPYC).", "Gaussian-process model of a hybrid's correction to the bands, 4 runs: 2 s each on 4 vCPUs (AMD EPYC), summing to 8 s.", "HSE06+SOC single point with band energies, 3 runs (3 atoms, 100 k-points, light settings): from 2.4 min (bands at 17 k-points) to 9.1 min (bands at 21 k-points) on 16 vCPUs (AMD EPYC), summing to 14 min.", "BoltzTraP2, band interpolation and Boltzmann transport (3 atoms, 10 bands, 462 irreducible k-points): 58 s on 4 vCPUs (AMD EPYC).", "BoltzTraP2, band interpolation and search for valleys (3 atoms, 10 bands, 462 irreducible k-points): 48 s on 4 vCPUs (AMD EPYC).", "Together these used 4.3 vCPU-hours."]}}